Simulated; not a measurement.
{"formula": "LaPd6Au", "space_group": "P4/mmm", "property": "orbital make-up of the electronic states", "method": {"name": "r²SCAN, with Löwdin's projections of the states", "program": "our DFT code", "known_error": "In our tests on 61 crystals, our DFT code and VASP agreed within 0.05 eV on a centre and 1 point on a share nine times in ten, but another choice of orbitals often changes a share by 10 to 60% of itself, and typically moves a centre by 0.1 eV, or by 0.3 for an early metal's d and 0.7 for a metal's p."}, "notes": ["Our DFT code projects the states on free atoms' orbitals, made orthogonal by Löwdin's method, and our own script averages over energy, so counts and shares are approximate.", "A shell's centre is the mean energy of the middle 80% of its filled states, over all its element's atoms, and its marks are the means around their 10% and 90% points. Its count includes its share of the bonds, so a formally empty shell has one too.", "Energies are from the Fermi level, and states are counted down to −12 eV, or −17 for La 5d. A shell may have gaps between its marks, so its centre is a mean and needn't be a level. Weight in a distant band can pull a mark far out, and the centre too.", "Densities of states are of both spins, and are converged to about 5%, except beside narrow peaks and in dips. Those at the Fermi level are averaged over about 0.1 eV, so beside a steep edge they take in its tail.", "The rest of the states lies in shells that aren't named, such as most elements' outer s, or in no orbital, as between the atoms. Most metals' empty p shells aren't projected on, so their neighbours' counts and shares take in part of that weight.", "The d shell of La is wide enough to take in part of the neighbours' states, so its weight in the filled states and at the Fermi level can be too high.", "The f shell of La is empty in the free atom, so its count is mixed in from other states, and its weight in the filled states and at the Fermi level depends much on the projection.", "These states are calculated without spin–orbit coupling, which would split Au 5d."], "values": {"filled_shells": {"La 5d": {"electrons_per_atom": 2.2, "centre_eV": -2.8, "lower_mark_eV": -4.5, "upper_mark_eV": -0.7}, "La 4f": {"electrons_per_atom": 0.3, "centre_eV": -2.05, "lower_mark_eV": -3.6, "upper_mark_eV": -0.8}, "Pd 4d": {"electrons_per_atom": 9.3, "centre_eV": -2.21, "lower_mark_eV": -4.1, "upper_mark_eV": -0.6}, "Au 5d": {"electrons_per_atom": 9.7, "centre_eV": -3.92, "lower_mark_eV": -5.0, "upper_mark_eV": -1.3}}, "states_at_the_fermi_level_per_eV_per_atom": 0.59, "mean_states_per_eV_per_atom_in_ranges_from_the_fermi_level": {"−1.5 to 0 eV": 1.77, "−0.3 to 0 eV": 1.19, "0 to 0.3 eV": 0.42, "0 to 1.5 eV": 0.26}, "shares_at_the_fermi_level_percent": {"Pd 4d": 74, "La 5d": 6, "Au 5d": 4, "the rest": 16}, "states_at_the_fermi_level_per_eV_per_atom_of_its_element": {"La 5d": 0.26, "La 4f": 0.022, "Pd 4d": 0.58, "Au 5d": 0.2}}, "structure": {"cell": {"a": 5.672, "c": 4.231}, "sites": [["La", "1a", 0, 0, 0], ["Pd", "2f", 0, 0.5, 0], ["Pd", "4k", 0.2584, 0.2584, 0.5], ["Au", "1c", 0.5, 0.5, 0]], "relaxed_in": "r²SCAN", "starting_structure": "a calculated one from the Alexandria database"}, "ground_state": {"method": "r²SCAN", "program": "our DFT code", "energy_above_hull_meV_per_atom": 51, "magnetic_order": "none"}, "notes_on_the_results": {"notes": ["Within 1.5 eV of the Fermi level the density of states, per eV and atom and averaged over about 0.1 eV, is highest (2.61) at the lower end of that range. Within 1.5 eV of the Fermi level it is lowest (0.17) at +0.55 eV."]}, "run_times": {"this_property": ["Our DFT code, r²SCAN single point with density of states (8 atoms, 324 k-points, 2,304-point k-mesh for the density of states): 17 s on 16 vCPUs (AMD EPYC)."]}}